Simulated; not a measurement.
{"formula": "La2CrPt3As4", "space_group": "P-4m2", "property": "Bader charges", "method": {"name": "r²SCAN, with Bader's analysis of the density", "program": "our DFT code", "known_error": "In our tests on over 100 crystals, our DFT code's and VASP's mean charges of an element differed by 0.01 e in the median, and by about 0.3 e at most, in perchlorates, where our DFT code's match a calculation with all the electrons."}, "notes": ["Sites are numbered by element in the order of the structure's list, and are given only where an element's atoms differ by 0.05 e or more.", "A Bader charge is not an oxidation state: in a salt it's usually smaller, and in an alloy it also counts how the atoms share the space.", "Our own script averages the atoms' charges, and gives any maximum of the density on a bond between two like atoms of a non-metal or metalloid to those atoms.", "Electrons between the atoms, as in an electride, count as an atom's unless the density has a maximum there.", "The values leave out spin–orbit coupling.", "The remaining notes are on the crystal's structure and ground state.", "r²SCAN puts the magnetic metals Cr, Fe and Co too low in energy beside many of their compounds, so one that has been made can seem unstable, most of all where that element is among its competing phases.", "r²SCAN can give a metal moments that are too large, or that the real one lacks, and can choose the wrong order."], "caution": "The crystal's structure or ground state is in some doubt; see the notes after the results.", "values": {"mean_charges_e": {"La": 1.64, "Cr": 0.7, "Pt": -0.86, "As": -0.35}, "charges_of_unlike_sites_e": {"Pt1": -0.89, "Pt2": -0.84, "As1": -0.05, "As2": -0.05, "As3": -0.65}, "mean_basin_volumes_Å3": {"La": 21.6, "Cr": 13.8, "Pt": 22.0, "As": 19.0}}, "structure": {"cell": {"a": 4.458, "c": 10.004}, "sites": [["La", "2g", 0, 0.5, 0.2547], ["Cr", "1a", 0, 0, 0], ["Pt", "1b", 0.5, 0.5, 0], ["Pt", "2g", 0, 0.5, 0.6158], ["As", "1c", 0.5, 0.5, 0.5], ["As", "1d", 0, 0, 0.5], ["As", "2g", 0, 0.5, 0.8676]], "relaxed_in": "r²SCAN", "starting_structure": "a calculated one from the Alexandria database"}, "ground_state": {"method": "r²SCAN", "program": "our DFT code", "energy_above_hull_meV_per_atom": 103, "magnetic_order": "antiferromagnetic", "kind_of_order_is_decided_in_this_method": false}, "notes_on_the_results": {"notes": ["The remaining notes are on the crystal's structure and ground state.", "The magnetic order is undecided, since the lowest states are too close to rank with confidence."]}, "run_times": {"this_property": ["Our DFT code, r²SCAN single point with Bader charges (20 atoms, 256 k-points, spin-polarised): 1.7 min on 16 vCPUs (Intel Xeon)."]}}